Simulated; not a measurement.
{"formula": "Rb2NaCdF6", "space_group": "Fm-3m", "property": "magnetic ground state among collinear orders", "method": {"name": "r²SCAN", "program": "dft", "known_error": "On oxides and halides that come out as metals without a U in our tests, it told rightly whether a magnet has a net moment or is an antiferromagnet in 25 of 44, and gave moments to 32 of 38 that have no magnetic order. Its competing phases and elements may have used any of our builds. Put on one zero, their energies agreed within 0.13 meV per atom in nine of ten, but about one magnetic run in fifty ended in another state."}, "notes": ["The moments are spins alone, and a site's is that within a sphere whose radius is about 0.4 of its atom's shortest bond.", "Without a U, r²SCAN can turn an insulating oxide or halide with moments into a metal.", "r²SCAN can give a metal moments that are too large, or that the real one lacks, and can choose the wrong order."], "caution": "Some of these results are doubtful; see the notes after them.", "structure": {"cell": {"a": 8.699}, "sites": [["Rb", "8c", 0.25, 0.25, 0.25], ["Na", "4a", 0, 0, 0], ["Cd", "4b", 0.5, 0.5, 0.5], ["F", "24e", 0.2558, 0, 0]], "relaxed_in": "r²SCAN", "starting_structure": "a calculated one from the Open Quantum Materials Database"}, "values": {"magnetic_order": "ferromagnetic", "kind_of_order_is_decided_in_this_method": true, "net_moment_μB_per_formula_unit": 1.0, "magnetisation_T": 0.071, "site_moments_μB": {"Cd": 0.21, "F": 0.14}, "spin_polarisation_at_fermi_level_percent": -100, "whole_band_gap_of_the_insulating_spin_eV": 6.62, "list_of_orders": [{"order": "parallel spins", "energy_meV_per_magnetic_atom": 0}, {"order": "spins opposed in 1/4 of the Cd–Cd pairs at 6.15 Å", "energy_meV_per_magnetic_atom": 9.8}, {"order": "spins opposed in half of the Cd–Cd pairs at 6.15 Å", "energy_meV_per_magnetic_atom": 17.5}, {"order": "spins opposed in 2/3 of the Cd–Cd pairs at 6.15 Å", "energy_meV_per_magnetic_atom": 36}]}, "ground_state": {"method": "r²SCAN", "program": "dft", "energy_above_hull_meV_per_atom": 2}, "notes_on_the_results": {"notes": ["By their coarse meshes of k-points, the list's energies can be several meV off.", "The polarisation is averaged over about 0.1 eV, and is negative since it favours the minority spin.", "The crystal's relaxation began in space group P-1 with 10 atoms in the primitive cell, and ended within 0.03 Å of the higher symmetry of space group Fm-3m.", "This is the lowest state found from five collinear starts. The list's distances and energies, per Cd, are from rougher runs with fewer k-points, on the structure relaxed from parallel spins. With the two compared states relaxed and with the full k-points, the best other state of short period (spins opposed in half of the pairs at 6.15 Å) lies 14.6 meV per Cd higher. An order that turns over less often, as with two layers up and two down, or unevenly, as with one spin in four, lies closer to parallel spins, at +8.1 meV per Cd with the full k-points, but isn't counted as the best other state. The list leaves out the state without moments, which lies at +149.", "It is a half-metal, with its gap in the majority spin."]}}